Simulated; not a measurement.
{"material": "amorphous SiO₂/largely crystalline HfO₂ with an oxide layer of 75% V and 25% Be", "family": "dipole layers between amorphous silica and largely crystalline hafnia", "design": {"dopant": "Be", "codopant": "V", "share": 75}, "added_cations_1e14_per_cm2": {"Be": 1.81, "V": 5.44}, "method": "Learned potentials made this structure. NEP89 quenched the two films, and PET-MAD relaxed them, and then, with every mass set to 25 u, melted the middle of the stack at 5000 K, held it at 3200 K for 4.5 ps, cooled it to 1400 K in 9 ps and then to 100 K, and relaxed it. r²SCAN at 500 eV (PAW, Γ point, dipole correction) then relaxed it for up to 12 steps, towards 0.12 eV/Å. Atoms tagged 0 stayed where the potentials put them, and those tagged 2 moved as one body. The undoped stacks' and crystalline oxides' values were calculated beforehand in the DFT code, with the same PAW files. A threshold shift is the vacuum step of a blank, which is the same stack with a layer of HfO₂, less this stack's.", "check_against_measurements": "This method missed its check: for six elements, differences between mean shifts were 0.32 V off, where 0.25 was allowed and predicting no change gives 0.44. That supports a large change's direction, and not its size. The other quantities are unchecked. No measured shift was compared for Be. No measured shift was compared for V.", "limits": "There is no silicon channel, gate metal or fixed charge, and the layer was put at the interface by hand. The potentials have no explicit long-range electrostatics. PET-MAD's energies favour large dipoles more than r²SCAN's do, so it probably exaggerates differences between layers. The slab's free faces can set its gap. The melt's height is fixed by an assumed volume for each oxide, which the added thickness mostly repeats.", "note": "This is one small glass. Its step scatters from glass to glass by 0.6 to 1.2 V, depending on the layer, so only the mean of many is a prediction. A state's shares are as the DFT code divides it among the atoms, and another division would give other shares.", "zero_of_the_shifts": "The blank only adds HfO₂ to HfO₂, which should shift nothing, yet its vacuum step lies 0.26 ± 0.05 V from that of the stack with no layer, for an unknown cause. So the zero of these shifts is unsure by about that much, and those from the blank were mostly more negative than the measured ones.", "threshold_shift_of_all_cells_V": {"mean": 0.0, "standard_error": 0.072, "cells": 127, "mean_from_the_stack_with_no_layer": 0.265}, "r2SCAN": {"vacuum_step_hafnia_less_silica_eV": -2.085, "slab_gap_eV": 2.294, "highest_filled_state_shares": {"O": 0.94, "Si": 0.0, "Hf": 0.02, "Be": 0.0, "V": 0.03}, "lowest_empty_state_shares": {"O": 0.24, "Si": 0.0, "Hf": 0.03, "Be": 0.0, "V": 0.72}, "threshold_shift_V": 0.79, "largest_force_left_eV_per_angstrom": 0.086, "dopants": {"Be": {"effective_coordination_number": 3.16, "oxygen_bond_angstrom": 1.591, "share_of_its_oxygens_on_Si": 0.6, "share_of_its_oxygens_on_Hf": 0.0}, "V": {"effective_coordination_number": 3.73, "oxygen_bond_angstrom": 1.714, "share_of_its_oxygens_on_Si": 0.13, "share_of_its_oxygens_on_Hf": 0.61}}, "Si_O_Si_bridges": 44, "oxygens_on_one_Si": 8, "O_O_bonds": 0}, "structure_from_the_learned_potentials": {"cell_angstrom": [10.5, 10.5, 29.0], "elements": "O O Si O O O O Si O O O Si O O O Si O Si Si O O O O O O O Si O Si Si O O O Si O O Si O Si O Si O O O O Si O O Si O Si O O O O Si O O Si O O Si Si O O Si Si O Si Si O O O O Hf O O O O O O O O O Hf Hf O Hf Hf O O Hf O Hf O O O Hf O Hf Hf O O O O O O Hf Hf O O O Hf Hf O O Hf O Hf O O Hf O O O Hf O O O O Hf Hf O Hf O O O Hf O O O O Hf Hf O O O O O Be O V O O V O Be V O O O V O O V V O O O", "tags": "1000100110000110010010110010011010101111100110011111001110000100111100112212111222122212111221121121212122212211121212112222122111122211211121211111111111111111111111111", "positions_angstrom": [[6.415, 9.232, 9.674], [10.329, 9.98, 5.248], [3.38, 1.358, 5.951], [6.757, 5.049, 8.145], [0.665, 9.169, 9.775], [6.169, 8.656, 5.448], [4.841, 9.188, 7.63], [2.036, 0.394, 13.411], [3.843, 8.93, 9.882], [3.032, 5.545, 5.023], [8.821, 7.913, 5.324], [7.364, 7.682, 5.991], [7.902, 3.769, 6.176], [7.901, 7.187, 10.019], [2.73, 2.192, 9.926], [0.332, 0.782, 6.066], [10.494, 8.426, 7.356], [4.029, 2.132, 8.979], [10.331, 9.633, 8.445], [9.469, 2.91, 8.172], [9.002, 4.685, 9.97], [4.723, 3.605, 8.772], [4.583, 6.24, 9.535], [4.963, 0.865, 9.454], [10.488, 4.592, 6.468], [1.016, 7.548, 5.057], [10.118, 3.686, 9.425], [3.54, 8.05, 5.685], [9.413, 3.357, 6.611], [3.78, 7.394, 10.419], [1.987, 3.418, 12.101], [0.295, 0.471, 7.67], [0.142, 2.572, 10.465], [10.304, 8.426, 5.726], [0.665, 8.521, 12.418], [1.853, 0.997, 5.631], [0.839, 7.977, 10.902], [8.433, 9.29, 13.633], [3.076, 3.177, 13.263], [7.022, 3.285, 12.883], [1.599, 2.227, 11.065], [9.912, 2.078, 5.744], [6.963, 6.157, 5.688], [6.259, 4.598, 10.72], [0.89, 4.588, 8.94], [3.625, 4.202, 5.789], [1.872, 6.428, 7.188], [4.341, 7.518, 11.925], [7.674, 8.459, 9.054], [3.228, 9.841, 13.402], [5.571, 4.91, 9.307], [6.396, 10.093, 15.539], [3.558, 1.579, 7.558], [3.666, 2.724, 5.099], [5.773, 5.565, 13.171], [4.998, 9.765, 9.138], [1.556, 0.851, 11.922], [4.324, 0.111, 5.484], [2.386, 6.914, 5.705], [5.187, 4.408, 6.156], [7.48, 7.823, 7.591], [8.835, 6.088, 10.751], [4.714, 9.126, 6.029], [2.556, 3.998, 7.012], [2.194, 7.143, 10.548], [6.793, 4.784, 12.262], [5.85, 2.266, 13.323], [4.798, 0.447, 17.796], [6.7, 4.818, 6.534], [1.29, 4.928, 7.424], [8.18, 5.647, 12.161], [8.793, 9.63, 8.943], [6.469, 5.78, 23.913], [1.219, 8.534, 22.152], [2.816, 3.456, 18.712], [1.211, 5.807, 21.961], [6.621, 4.566, 20.376], [0.975, 2.432, 19.133], [8.754, 7.124, 17.765], [4.723, 8.536, 22.141], [4.722, 0.561, 21.956], [6.469, 0.53, 23.908], [0.218, 1.898, 16.705], [2.967, 5.782, 23.907], [9.972, 9.654, 22.45], [8.217, 1.817, 23.545], [2.965, 9.835, 20.291], [8.218, 7.066, 23.542], [1.422, 0.635, 19.852], [6.272, 1.789, 19.855], [2.9, 4.854, 20.317], [4.719, 1.819, 23.539], [4.718, 3.285, 22.15], [4.735, 0.345, 19.756], [2.356, 0.344, 16.176], [9.969, 8.219, 23.977], [4.496, 2.804, 12.553], [8.039, 0.588, 19.886], [6.467, 8.222, 23.964], [1.017, 6.016, 19.862], [4.719, 7.071, 23.534], [9.164, 6.968, 14.967], [6.467, 2.971, 23.974], [1.168, 7.522, 18.269], [1.215, 3.282, 22.149], [9.966, 5.777, 23.913], [8.225, 8.531, 22.152], [4.946, 5.814, 19.89], [9.964, 4.401, 22.443], [9.966, 2.969, 23.97], [6.857, 2.037, 17.048], [10.005, 4.723, 20.211], [8.217, 6.129, 19.753], [2.965, 4.402, 22.443], [2.657, 1.814, 14.104], [2.972, 8.221, 23.964], [9.926, 8.711, 18.34], [9.972, 0.529, 23.922], [10.033, 3.544, 18.095], [9.891, 7.346, 20.007], [2.966, 2.97, 23.97], [2.972, 9.654, 22.439], [8.224, 0.555, 21.965], [4.72, 5.806, 21.957], [6.465, 9.825, 20.324], [1.217, 1.818, 23.542], [2.973, 0.53, 23.906], [3.284, 2.847, 16.907], [0.734, 10.445, 14.332], [8.237, 10.119, 18.023], [6.703, 3.323, 18.66], [6.469, 4.403, 22.444], [8.215, 3.278, 22.15], [1.216, 7.068, 23.541], [9.924, 10.091, 20.205], [8.673, 2.278, 19.03], [8.216, 5.806, 21.961], [10.279, 8.458, 14.248], [1.246, 4.78, 18.288], [3.259, 1.81, 19.792], [1.214, 0.559, 21.961], [4.846, 4.257, 18.571], [6.475, 9.654, 22.439], [4.128, 1.327, 16.158], [6.391, 0.735, 12.953], [5.383, 2.156, 14.851], [8.701, 0.83, 15.582], [7.145, 5.515, 16.007], [3.0, 4.522, 14.176], [5.199, 6.909, 13.127], [10.257, 6.783, 10.828], [2.83, 7.424, 17.635], [5.802, 8.537, 13.44], [6.475, 7.012, 19.636], [7.524, 0.529, 16.596], [1.338, 6.931, 14.622], [3.996, 8.579, 13.147], [0.707, 0.347, 16.321], [0.837, 10.277, 18.125], [3.093, 6.039, 16.539], [3.658, 7.166, 19.109], [8.651, 5.953, 16.292], [9.74, 4.57, 16.368], [3.365, 8.712, 16.905], [6.842, 9.782, 13.838], [2.781, 6.153, 14.82], [8.193, 4.666, 18.344], [10.298, 9.144, 16.25], [3.923, 7.242, 14.221]]}, "structure_after_r2SCAN": {"cell_angstrom": [10.5, 10.5, 29.0], "elements": "O O Si O O O O Si O O O Si O O O Si O Si Si O O O O O O O Si O Si Si O O O Si O O Si O Si O Si O O O O Si O O Si O Si O O O O Si O O Si O O Si Si O O Si Si O Si Si O O O O Hf O O O O O O O O O Hf Hf O Hf Hf O O Hf O Hf O O O Hf O Hf Hf O O O O O O Hf Hf O O O Hf Hf O O Hf O Hf O O Hf O O O Hf O O O O Hf Hf O Hf O O O Hf O O O O Hf Hf O O O O O Be O V O O V O Be V O O O V O O V V O O O", "tags": "1000100110000110010010110010011010101111100110011111001110000100111100112212111222122212111221121121212122212211121212112222122111122211211121211111111111111111111111111", "positions_angstrom": [[6.423, 9.23, 9.665], [10.329, 9.98, 5.248], [3.38, 1.358, 5.951], [6.757, 5.049, 8.145], [0.695, 9.165, 9.769], [6.169, 8.656, 5.448], [4.841, 9.188, 7.63], [2.274, 0.505, 13.378], [3.852, 8.965, 9.868], [3.032, 5.545, 5.023], [8.821, 7.913, 5.324], [7.364, 7.682, 5.991], [7.902, 3.769, 6.176], [7.98, 7.234, 10.019], [2.741, 2.177, 9.894], [0.332, 0.782, 6.066], [10.494, 8.426, 7.356], [4.045, 2.131, 8.966], [10.331, 9.633, 8.445], [9.469, 2.91, 8.172], [9.036, 4.73, 9.938], [4.723, 3.605, 8.772], [4.619, 6.253, 9.54], [5.004, 0.883, 9.436], [10.488, 4.592, 6.468], [1.016, 7.548, 5.057], [10.134, 3.694, 9.42], [3.54, 8.05, 5.685], [9.413, 3.357, 6.611], [3.887, 7.442, 10.436], [2.19, 3.506, 12.034], [0.295, 0.471, 7.67], [0.187, 2.64, 10.512], [10.304, 8.426, 5.726], [0.745, 8.559, 12.444], [1.853, 0.997, 5.631], [0.924, 8.009, 10.923], [8.694, 9.368, 13.733], [3.262, 3.253, 13.214], [7.221, 3.356, 12.852], [1.665, 2.3, 11.072], [9.912, 2.078, 5.744], [6.963, 6.157, 5.688], [6.301, 4.632, 10.725], [0.91, 4.587, 8.938], [3.625, 4.202, 5.789], [1.872, 6.428, 7.188], [4.642, 7.649, 11.855], [7.69, 8.476, 9.042], [3.478, 9.97, 13.249], [5.587, 4.909, 9.311], [6.791, 10.276, 15.61], [3.558, 1.579, 7.558], [3.666, 2.724, 5.099], [5.92, 5.617, 13.194], [5.015, 9.784, 9.122], [1.618, 0.938, 11.952], [4.324, 0.111, 5.484], [2.386, 6.914, 5.705], [5.187, 4.408, 6.156], [7.48, 7.823, 7.591], [8.929, 6.137, 10.72], [4.714, 9.126, 6.029], [2.556, 3.998, 7.012], [2.318, 7.187, 10.707], [6.91, 4.84, 12.238], [6.076, 2.331, 13.336], [5.511, 0.465, 17.93], [6.7, 4.818, 6.534], [1.29, 4.928, 7.424], [8.284, 5.714, 12.136], [8.798, 9.658, 8.937], [7.182, 5.952, 24.019], [1.932, 8.706, 22.258], [3.516, 3.571, 18.82], [1.924, 5.978, 22.067], [7.327, 4.693, 20.455], [1.667, 2.533, 19.211], [9.4, 7.228, 17.915], [5.436, 8.708, 22.247], [5.435, 0.733, 22.062], [7.183, 0.702, 24.014], [0.773, 1.967, 16.762], [3.68, 5.953, 24.013], [10.685, 9.826, 22.556], [8.931, 1.989, 23.651], [3.668, 9.965, 20.395], [8.931, 7.238, 23.649], [2.11, 0.747, 19.936], [6.975, 1.943, 19.906], [3.603, 5.024, 20.418], [5.432, 1.99, 23.645], [5.431, 3.456, 22.256], [5.439, 0.491, 19.886], [2.904, 0.427, 16.116], [10.682, 8.39, 24.083], [4.706, 2.834, 12.576], [8.733, 0.74, 19.975], [7.18, 8.393, 24.07], [1.707, 6.127, 19.961], [5.432, 7.243, 23.64], [9.468, 7.1, 15.165], [7.18, 3.143, 24.08], [1.888, 7.67, 18.406], [1.928, 3.454, 22.256], [10.679, 5.949, 24.019], [8.938, 8.703, 22.258], [5.652, 5.946, 19.973], [10.677, 4.572, 22.549], [10.679, 3.141, 24.076], [7.466, 2.149, 17.09], [10.711, 4.858, 20.364], [8.919, 6.252, 19.876], [3.679, 4.574, 22.549], [2.806, 1.93, 14.049], [3.686, 8.392, 24.07], [10.598, 8.815, 18.453], [10.686, 0.7, 24.028], [10.739, 3.621, 18.121], [10.593, 7.473, 20.126], [3.68, 3.142, 24.076], [3.685, 9.825, 22.545], [8.938, 0.727, 22.071], [5.433, 5.978, 22.063], [7.171, 9.993, 20.449], [1.93, 1.989, 23.648], [3.687, 0.701, 24.012], [3.935, 2.789, 17.087], [1.09, 10.472, 14.413], [8.836, 10.224, 18.138], [7.399, 3.469, 18.695], [7.182, 4.574, 22.55], [8.929, 3.449, 22.256], [1.929, 7.24, 23.647], [10.626, 10.24, 20.307], [9.358, 2.396, 19.057], [8.93, 5.977, 22.067], [10.579, 8.552, 14.331], [1.928, 4.882, 18.386], [3.95, 1.942, 19.916], [1.928, 0.731, 22.067], [5.534, 4.37, 18.662], [7.189, 9.825, 22.545], [4.736, 1.258, 16.302], [6.64, 0.796, 12.994], [5.705, 2.243, 14.888], [9.223, 0.797, 15.695], [7.677, 5.454, 16.326], [3.216, 4.607, 14.126], [5.378, 6.973, 13.092], [10.366, 6.799, 10.803], [3.487, 7.535, 17.607], [6.024, 8.637, 13.525], [7.184, 7.152, 19.792], [8.034, 0.58, 16.713], [1.559, 6.992, 14.644], [4.283, 8.727, 13.059], [1.262, 0.404, 16.374], [1.494, 10.401, 18.194], [3.482, 6.167, 16.474], [4.472, 7.22, 18.965], [9.178, 6.004, 16.486], [10.386, 4.723, 16.435], [3.992, 8.819, 16.83], [7.105, 9.866, 13.897], [3.017, 6.227, 14.784], [8.948, 4.783, 18.46], [10.864, 9.208, 16.381], [4.08, 7.346, 14.114]]}, "run_times": ["melt and quench of 2 cells with the learned potential PET-MAD, 64 runs (169 atoms): 3,076 to 5,686 s each on 4 vCPUs (AMD EPYC, Intel Xeon).", "r²SCAN relaxation, 127 runs (169 atoms): 107 to 1,197 s each on 16 vCPUs (AMD EPYC, Intel Xeon).", "HSE06 single point, 4 runs (169 atoms): 589 to 665 s each on 16 vCPUs (AMD EPYC)."]}